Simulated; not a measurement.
{"formula": "CaLa2Ag2Al7", "space_group": "R-3m", "property": "plasma frequency and Fermi velocity", "method": {"name": "r²SCAN", "program": "The DFT code and BoltzTraP2 26.3.1", "known_error": "In our tests on 28 metals, its plasma frequencies missed the measured ones by 13% in the median and were mostly too high, most of all in the magnets Fe and FeSn, at 1.7 and 2.6 times the measured."}, "notes": ["BoltzTraP2 interpolated the bands from 264 irreducible k-points. The sums over the Fermi surface are at 300 K, without spin–orbit coupling. The plasma frequency is Drude's, unscreened. All electrons are taken to have one mean free path λ, which isn't calculated. Correlations that make electrons heavier are left out."], "values": {"plasma_frequency_eV": 4.05, "rms_fermi_velocity_1e5_m_per_s": 5.56, "resistivity_times_mean_free_path_1e-16_ohm_m2": 17.6, "lowest_plasma_frequency_eV": 3.53, "highest_plasma_frequency_eV": 4.29, "resistivity_times_mean_free_path_along_best_axis_1e-16_ohm_m2": 15.1, "resistivity_times_mean_free_path_along_worst_axis_1e-16_ohm_m2": 26.2}, "structure": {"cell": {"a": 5.676, "c": 26.967}, "sites": [["Ca", "3a", 0, 0, 0], ["La", "6c", 0, 0, 0.1433], ["Ag", "6c", 0, 0, 0.336], ["Al", "3b", 0, 0, 0.5], ["Al", "18h", 0.1631, 0.8369, 0.2526]], "relaxed_in": "r²SCAN", "starting_structure": "a calculated one from the Open Quantum Materials Database"}, "ground_state": {"method": "r²SCAN", "program": "dft", "energy_above_hull_meV_per_atom": 20, "magnetic_order": "none"}, "notes_on_the_results": {"notes": ["The plasma frequency is 4.29 eV in the ab plane and 3.53 along c, with a root mean square of 4.05. On their own k-mesh, these sums have 0.43 states per eV and atom at the Fermi level.", "The resistivity times λ is 15.1 × 10⁻¹⁶ Ω m² in the ab plane and 26.2 along c, with a harmonic mean of 17.6."]}, "run_times": {"this_property": ["r²SCAN single point with band energies (12 atoms, 196 k-points, bands at 40 k-points): 18 s on 4 vCPUs (AMD EPYC).", "r²SCAN single point with band energies, 4 runs (12 atoms, 196 k-points): from 9 s (bands at 98 k-points) to 15 s (bands at 320 k-points) on 16 vCPUs (AMD EPYC), summing to 50 s.", "BoltzTraP2, band interpolation and Boltzmann transport, 3 runs (12 atoms): from 4 s (4 bands, 40 irreducible k-points) to 5 s (6 bands, 98 irreducible k-points) on 4 vCPUs (AMD EPYC), summing to 13 s.", "Together these used 15 vCPU-minutes."]}}